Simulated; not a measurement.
{"formula": "TiCoOsAl", "space_group": "F-43m", "property": "orbital make-up of the electronic states", "method": {"name": "r²SCAN, with Löwdin's projections of the states", "program": "our DFT code", "known_error": "In our tests on 61 crystals, our DFT code and VASP agreed within 0.05 eV on a centre and 1 point on a share nine times in ten, but another choice of orbitals often changes a share by 10 to 60% of itself, and typically moves a centre by 0.1 eV, or by 0.3 for an early metal's d and 0.7 for a metal's p."}, "notes": ["Our DFT code projects the states on free atoms' orbitals, made orthogonal by Löwdin's method, and our own script averages over energy, so counts and shares are approximate.", "A shell's centre is the mean energy of the middle 80% of its filled states, over all its element's atoms, and its marks are the means around their 10% and 90% points. Its count includes its share of the bonds, so a formally empty shell has one too.", "Energies are from the valence-band top, and states are counted down to −12 eV, or −17 for Ti 3d and Al 3p. A shell may have gaps between its marks, so its centre is a mean and needn't be a level. Weight in a distant band can pull a mark far out, and the centre too.", "The shares of the highest filled and the lowest empty state are means over any states that are degenerate with them. Those within 0.3 eV can differ, since a flatter band nearby can outweigh that state.", "The rest of the states lies in shells that aren't named, such as most elements' outer s, or in no orbital, as between the atoms. Most metals' empty p shells aren't projected on, so their neighbours' counts and shares take in part of that weight.", "These states are calculated without spin–orbit coupling, which would split Os 5d, and could mix or swap the make-up of the band edges.", "The remaining notes are on the crystal's structure and ground state.", "r²SCAN puts the magnetic metals Cr, Fe and Co too low in energy beside many of their compounds, so one that has been made can seem unstable, most of all where that element is among its competing phases.", "The ground state's two gaps alone don't show whether spin–orbit coupling has inverted the bands.", "In an intermetallic compound, boride, carbide or silicide of a transition metal, the gap in r²SCAN can be too wide as well as too narrow."], "structure": {"cell": {"a": 5.946}, "sites": [["Ti", "4a", 0, 0, 0], ["Co", "4c", 0.25, 0.25, 0.25], ["Os", "4d", 0.75, 0.75, 0.75], ["Al", "4b", 0.5, 0.5, 0.5]], "relaxed_in": "r²SCAN", "starting_structure": "a calculated one from the Open Quantum Materials Database"}, "values": {"filled_shells": {"Ti 3d": {"electrons_per_atom": 2.8, "centre_eV": -2.71, "lower_mark_eV": -5.2, "upper_mark_eV": -1.0}, "Co 3d": {"electrons_per_atom": 7.9, "centre_eV": -2.0, "lower_mark_eV": -3.7, "upper_mark_eV": -1.1}, "Os 5d": {"electrons_per_atom": 7.3, "centre_eV": -2.93, "lower_mark_eV": -5.0, "upper_mark_eV": -1.2}, "Al 3p": {"electrons_per_atom": 2.4, "centre_eV": -3.84, "lower_mark_eV": -6.3, "upper_mark_eV": -1.2}}, "shares_within_0.3_eV_of_the_valence_band_top_percent": {"Ti 3d": 36, "Co 3d": 32, "Os 5d": 18, "Al 3p": 3, "the rest": 11}, "shares_within_0.3_eV_of_the_conduction_band_bottom_percent": {"Co 3d": 59, "Ti 3d": 19, "Os 5d": 12, "Al 3p": 4, "the rest": 6}, "shares_of_the_highest_filled_state_percent": {"Ti 3d": 45, "Co 3d": 26, "Os 5d": 16, "the rest": 13}, "shares_of_the_lowest_empty_state_percent": {"Co 3d": 73, "Ti 3d": 15, "Al 3p": 4, "Os 5d": 1, "the rest": 8}}, "ground_state": {"method": "r²SCAN", "program": "our DFT code", "energy_above_hull_meV_per_atom": 19, "magnetic_order": "none"}, "run_times": {"this_property": ["Our DFT code, r²SCAN single point with density of states (4 atoms, 9×9×9 k-mesh, 16×16×16 k-mesh for the density of states): 20 s on 4 vCPUs (Intel Xeon)."]}}